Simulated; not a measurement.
{"formula": "Ca4Te3S", "space_group": "P2/c", "property": "relaxed structure and formation energy", "method": {"name": "r²SCAN+rVV10", "program": "dft", "known_error": "On compounds with a large volume per atom in our tests, it missed measured formation enthalpies by 0.06 eV per atom and volumes by 1.7% on average. Its competing phases and elements may have used any of our builds. Put on one zero, their energies agreed within 0.13 meV per atom in nine of ten, but about one magnetic run in fifty ended in another state."}, "notes": ["A learned potential took the relaxation's first steps, and DFT finished it. No distortion of lower symmetry was looked for, except any that an order of spins or orbitals brings, so the crystal may be unstable against one.", "The values with spin–orbit coupling rest on a further run, with no atom moved. All the others leave it out.", "The hull is built from a list of measured and predicted phases of these elements, in the same method. Most of those were relaxed by a learned potential and then loosely by DFT, which in a few left the potential's cell as it was.", "A label such as Ca1 counts that element's sites, in the structure's order.", "The formation energy is relative to fcc Ca, trigonal Te and orthorhombic S₈.", "Our list of phases has no other structure of this formula, so none was compared.", "The gap in r²SCAN+rVV10 is typically 20 to 30% too narrow, by our tests.", "With spin–orbit coupling a gap in r²SCAN+rVV10 is usually too narrow, so it needn't be nearer the real one than the gap without."], "structure": {"cell": {"a": 7.588, "b": 8.762, "c": 7.561, "beta": 109.51}, "sites": [["Ca", "4g", 0.2569, 0.1373, 0.0126], ["Ca", "4g", 0.2701, 0.3855, 0.4957], ["Te", "2e", 0, 0.1262, 0.25], ["Te", "2e", 0, 0.6234, 0.25], ["Te", "2f", 0.5, 0.8733, 0.25], ["S", "2f", 0.5, 0.3797, 0.25]], "relaxed_in": "r²SCAN+rVV10", "before_relaxation": {"source": "a calculated one from the Alexandria database", "space_group": "P2/c", "cell": {"a": 7.65, "b": 8.835, "c": 7.616, "beta": 109.52}, "sites": [["Ca", "4g", 0.2568, 0.1377, 0.0129], ["Ca", "4g", 0.2706, 0.3858, 0.4954], ["Te", "2e", 0, 0.1263, 0.25], ["Te", "2e", 0, 0.6234, 0.25], ["Te", "2f", 0.5, 0.8732, 0.25], ["S", "2f", 0.5, 0.3801, 0.25]]}}, "values": {"formation_energy_eV_per_atom": -2.022, "energy_above_hull_meV_per_atom": 45, "cohesive_energy_eV_per_atom": 4.45, "band_gap_eV": 1.83, "gap_is_direct": true, "least_direct_gap_eV": 1.83, "density_g_per_cm3": 4.03, "volume_Å3_per_atom": 29.61, "magnetic_order": "none", "formation_energy_with_spin_orbit_eV_per_atom": -2.015, "band_gap_with_spin_orbit_eV": 1.61, "least_direct_gap_with_spin_orbit_eV": 1.61, "dimensions_of_bonding": 3, "is_polar": false, "nearest_neighbours_Å": {"Ca–S": 2.94, "Ca–Te": 3.06}, "neighbours": {"Ca1": "1 S at 2.99 Å and 5 Te at 3.06 to 3.24 Å [CaSTe₅ octahedron, angles 87 to 93°]", "Ca2": "2 S at 2.94 and 2.96 Å and 4 Te at 3.07 to 3.25 Å [CaS₂Te₄ octahedron, angles 85 to 94°]", "Te1": "6 Ca (2 at 3.06, 2 at 3.20 and 2 at 3.24 Å)", "Te2": "6 Ca (2 at 3.07, 2 at 3.09 and 2 at 3.25 Å)", "Te3": "6 Ca (2 at 3.10, 2 at 3.12 and 2 at 3.13 Å)", "S": "6 Ca (2 at 2.94, 2 at 2.96 and 2 at 2.99 Å)"}, "lowest_mixture_of_other_formulas": [{"formula": "CaTe", "space_group": "Fm-3m", "share_of_atoms": 0.75, "formation_energy_eV_per_atom": -1.927, "structure_is_from": "the Materials Project"}, {"formula": "CaS", "space_group": "Fm-3m", "share_of_atoms": 0.25, "formation_energy_eV_per_atom": -2.485, "structure_is_from": "the Materials Project"}], "energy_above_that_mixture_meV_per_atom": 45}, "notes_on_the_results": {"notes": ["Through its 5 Te and 1 S, Ca1 shares edges with 12 Ca, and corners with 6 Ca (Ca–S/Te–Ca 176 to 177°). Through its 4 Te and 2 S, Ca2 shares edges with 12 Ca, and corners with 6 Ca (Ca–S/Te–Ca 176 to 178°).", "No moments survive from a start with parallel spins.", "The band gap is direct, at Γ."]}, "run_times": {"relaxation_and_ground_state": ["The learned potential PET-MAD, first guess at the structure, which DFT may not use (16 atoms): 10 s on 4 vCPUs (AMD EPYC).", "r²SCAN+rVV10 single point, 2 runs (16 atoms): 11 s (3×3×3 k-mesh, spin-polarised) and 13 s (90 k-points) on 16 vCPUs (AMD EPYC).", "r²SCAN+rVV10 single point (16 atoms, 16 k-points): 17 s on 4 vCPUs (AMD EPYC).", "r²SCAN+rVV10 relaxation (16 atoms, 3×3×3 k-mesh, 5 steps): 11 s on 16 vCPUs (AMD EPYC).", "r²SCAN+rVV10 single point with band energies, 2 runs (16 atoms, 3×3×3 k-mesh): 13 s (bands at 20 k-points) and 21 s (bands at 70 k-points) on 16 vCPUs (AMD EPYC).", "r²SCAN+rVV10+SOC single point with band energies, 2 runs (16 atoms, 16 k-points): 20 s (bands at 11 k-points) and 25 s (with a search for the band edges over many further k-points) on 16 vCPUs (AMD EPYC).", "Together these used 32 vCPU-minutes."]}}